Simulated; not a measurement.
{"material": "amorphous Hf₈₆Y₁₄ oxide", "family": "amorphous high-κ oxides", "design": {"base": "Hf", "second": "Y", "second_percent": 14, "third": null, "third_percent": 0, "fourth": null, "fourth_percent": 0, "nitrogen": 0}, "nominal_atomic_percent": {"Hf": 29.35, "O": 65.87, "Y": 4.78}, "method": "One cell of this glass, which learned potentials quenched from the melt and DFT then relaxed. One cell's values scatter about the glass's. Springs kept the hot anions from pairing. So fast a quench leaves more disorder than a real glass has, and the composition may really crystallise or unmix. VASP then calculated the cells in r²SCAN+rVV10 at one k-point, without spin. A cell counts as relaxed if no force is over 0.15 eV/Å. A learned potential proposes how the ions follow a strain or a field, and directions in which it slides are pinned. That can leave one cell's modulus a fifth too high. The moduli are Voigt's averages, an upper bound. Neighbours are counted within 1.32 times the cation's usual distance to its three nearest anions, and their means are over the cations. The mean bond length averages each kind of bond's median. The formation energy is from the elements' crystals and molecules, whose runs had their own cutoff and k-meshes, with no correction. The electrons' responses are plain r²SCAN's. The spectrum is of independent electrons on a finer mesh, with the empty bands raised by HSE06's shift. Tauc's line is fitted where α is 30,000 to 200,000 per cm, and no gap is given where it ends well below the cells' lowest transitions. The index is at 633 nm, from ε∞ in a finite field, with that spectrum's dispersion.", "check_against_measurements": {"summary": "Against measurements on dense films and bulk glasses of oxides and oxynitrides, this method's mean error, and its root-mean-square error in a change, were: density 1% low and 5% (45 cases); Young's modulus 18% low and 21% (29 cases); index 1% high and 3% (34 cases); dielectric constant κ 3% low and 37% (76 cases); Tauc gap 13% low and 23% (31 cases, and 1 with no value). Over amorphous materials of all sorts, they were 1% high and 2% for 50 bond lengths, and 1% high and 13% for 53 coordination numbers. No formation energy or thermal conductivity was compared.", "properties": {"density": {"bar": "met", "least_change_taken_as_resolved": "12%"}, "Young's modulus": {"bar": "missed, with an error in a change of 21% (23% among films), against a bar of 11% and 64% for predicting no change", "least_change_taken_as_resolved": "26%"}, "refractive index": {"bar": "missed, with an error in a change of 4.1% among films, against a bar of 3.5% and 19% for predicting no change", "least_change_taken_as_resolved": "7%"}, "dielectric constant κ": {"bar": "missed, with an error in a change of 37% (45% among films), against a bar of 15% and 90% for predicting no change", "least_change_taken_as_resolved": "57%"}, "Tauc gap": {"bar": "missed, with an error in a change of 23%, against a bar of 9% and 39% for predicting no change", "least_change_taken_as_resolved": "26%"}, "mean bond length": {"bar": "missed, with an error in a change of 2.7% among films, against a bar of 2% and 22% for predicting no change", "least_change_taken_as_resolved": "4%"}, "mean coordination number": {"bar": "missed, with an error in a change of 13% (15% among films), against a bar of 10% and 69% for predicting no change", "least_change_taken_as_resolved": "17%"}}}, "atoms_in_the_cell": {"Hf": 29, "O": 64, "Y": 4}, "density_g_per_cm3": 9.364, "youngs_modulus_gpa": 154.163, "mean_coordination": 6.697, "mean_bond_length_angstrom": 2.149, "formation_energy_ev_per_atom": -3.763, "static_dielectric_constant": 21.852, "refractive_index": 2.12, "tauc_gap_ev": 5.312, "bulk_modulus_gpa": 138.332, "shear_modulus_gpa": 58.65, "electronic_dielectric_constant": 4.365, "hse06_gap_between_levels_at_gamma_ev": 5.22, "failures": [], "structure_from_the_learned_potential": {"cubic_cell_side_angstrom": 10.543, "positions_angstrom": {"Hf": [[3.087, 9.588, 0.211], [0.004, 2.617, 9.698], [7.185, 3.545, 0.969], [0.141, 4.721, 3.599], [1.0, 1.306, 2.433], [0.255, 7.571, 6.068], [0.874, 10.162, 7.934], [6.083, 8.494, 4.677], [7.55, 6.713, 9.565], [2.501, 5.168, 6.272], [7.653, 2.215, 8.416], [5.64, 5.34, 5.247], [2.987, 7.021, 3.32], [4.322, 1.899, 0.417], [2.199, 4.648, 1.078], [8.492, 9.176, 7.598], [5.945, 0.711, 6.275], [0.156, 7.96, 2.857], [9.172, 10.431, 4.467], [6.379, 9.594, 9.916], [7.798, 7.051, 2.234], [3.054, 10.056, 5.071], [9.625, 9.92, 0.327], [6.475, 0.274, 2.425], [8.965, 5.089, 7.111], [5.294, 4.125, 8.797], [7.804, 3.128, 4.512], [4.649, 7.709, 7.69], [3.324, 1.842, 7.793]], "O": [[3.436, 8.149, 1.567], [2.814, 6.804, 7.52], [1.733, 8.943, 6.268], [0.795, 4.351, 10.117], [8.59, 2.808, 10.238], [8.782, 7.15, 6.624], [8.307, 3.743, 2.693], [1.264, 9.242, 9.935], [4.133, 1.468, 5.748], [0.49, 5.658, 7.02], [7.672, 1.903, 6.248], [5.805, 3.489, 4.344], [3.698, 5.47, 4.628], [6.994, 0.192, 8.229], [7.406, 8.985, 3.113], [10.531, 1.226, 0.642], [5.866, 2.158, 1.946], [4.526, 4.77, 6.917], [6.586, 7.856, 0.592], [10.407, 1.46, 4.221], [9.582, 0.201, 8.899], [6.208, 2.31, 9.946], [10.488, 8.31, 7.972], [5.394, 10.456, 4.17], [7.785, 1.165, 3.684], [4.687, 9.56, 6.648], [7.726, 10.522, 0.747], [2.198, 3.433, 7.175], [6.662, 8.248, 8.267], [1.712, 3.79, 4.685], [4.465, 8.563, 9.551], [3.256, 3.034, 1.735], [1.348, 1.491, 8.717], [3.723, 5.568, 2.136], [9.665, 3.987, 5.219], [7.3, 4.292, 8.32], [9.621, 3.065, 7.839], [5.556, 6.191, 8.964], [7.432, 9.679, 5.776], [8.442, 8.653, 9.623], [7.712, 5.611, 0.786], [5.493, 2.277, 7.619], [1.263, 6.404, 4.673], [9.262, 5.937, 8.984], [3.821, 0.539, 9.312], [5.125, 10.402, 0.878], [5.467, 4.456, 0.318], [3.603, 3.143, 9.46], [9.878, 10.449, 6.433], [9.356, 6.308, 3.278], [9.813, 8.503, 4.563], [0.71, 3.4, 2.205], [6.317, 6.65, 3.612], [2.527, 0.985, 3.764], [10.244, 10.089, 2.492], [1.833, 8.79, 3.517], [1.193, 6.143, 2.194], [7.468, 4.779, 5.772], [2.588, 0.7, 1.15], [4.09, 8.261, 4.456], [2.736, 6.004, 10.219], [5.846, 7.125, 6.163], [9.474, 8.009, 1.253], [2.025, 0.709, 6.567]], "Y": [[4.649, 6.615, 0.494], [0.5, 2.383, 6.141], [0.942, 6.5, 9.119], [3.708, 2.888, 3.912]]}}, "structure_relaxed_by_dft": {"cubic_cell_side_angstrom": 10.515, "positions_angstrom": {"Hf": [[3.077, 9.55, 0.233], [0.017, 2.617, 9.655], [7.172, 3.525, 0.971], [0.089, 4.699, 3.56], [0.981, 1.314, 2.415], [0.266, 7.55, 6.056], [0.872, 10.139, 7.904], [6.06, 8.462, 4.679], [7.528, 6.704, 9.539], [2.488, 5.143, 6.255], [7.658, 2.188, 8.397], [5.632, 5.324, 5.234], [2.982, 6.992, 3.329], [4.317, 1.899, 0.411], [2.19, 4.64, 1.073], [8.47, 9.151, 7.567], [5.933, 0.715, 6.248], [0.169, 7.944, 2.843], [9.119, 10.395, 4.446], [6.352, 9.587, 9.883], [7.77, 7.043, 2.231], [3.047, 10.027, 5.035], [9.609, 9.894, 0.319], [6.442, 0.258, 2.413], [8.951, 5.063, 7.1], [5.288, 4.108, 8.761], [7.802, 3.113, 4.513], [4.634, 7.685, 7.679], [3.324, 1.818, 7.763]], "O": [[3.458, 8.123, 1.6], [2.795, 6.779, 7.505], [1.744, 8.916, 6.275], [0.82, 4.344, 10.059], [8.58, 2.803, 10.219], [8.759, 7.14, 6.608], [8.349, 3.74, 2.693], [1.223, 9.218, 9.955], [4.126, 1.465, 5.712], [0.493, 5.64, 6.999], [7.68, 1.901, 6.237], [5.807, 3.474, 4.33], [3.69, 5.44, 4.622], [6.978, 0.189, 8.194], [7.408, 8.973, 3.123], [10.509, 1.222, 0.621], [5.848, 2.151, 1.939], [4.517, 4.757, 6.904], [6.578, 7.856, 0.595], [10.312, 1.489, 4.178], [9.546, 0.235, 8.86], [6.202, 2.287, 9.913], [10.457, 8.299, 7.959], [5.335, 10.389, 4.142], [7.713, 1.164, 3.69], [4.686, 9.539, 6.634], [7.698, 10.501, 0.748], [2.201, 3.403, 7.132], [6.636, 8.228, 8.259], [1.682, 3.796, 4.648], [4.444, 8.528, 9.538], [3.231, 3.014, 1.721], [1.366, 1.479, 8.696], [3.713, 5.523, 2.153], [9.637, 3.99, 5.217], [7.295, 4.276, 8.301], [9.614, 3.063, 7.813], [5.544, 6.17, 8.95], [7.414, 9.66, 5.75], [8.42, 8.65, 9.585], [7.642, 5.594, 0.792], [5.487, 2.266, 7.585], [1.254, 6.407, 4.642], [9.248, 5.932, 8.973], [3.824, 0.511, 9.286], [5.092, 10.372, 0.881], [5.426, 4.397, 0.323], [3.598, 3.119, 9.413], [9.858, 10.422, 6.403], [9.323, 6.317, 3.281], [9.813, 8.493, 4.552], [0.699, 3.398, 2.163], [6.278, 6.631, 3.601], [2.48, 1.007, 3.768], [10.219, 10.061, 2.471], [1.844, 8.798, 3.519], [1.184, 6.13, 2.179], [7.451, 4.77, 5.767], [2.578, 0.692, 1.157], [4.066, 8.2, 4.498], [2.745, 6.015, 10.209], [5.845, 7.101, 6.163], [9.431, 7.983, 1.251], [2.022, 0.707, 6.533]], "Y": [[4.662, 6.578, 0.522], [0.506, 2.365, 6.091], [0.942, 6.499, 9.104], [3.698, 2.905, 3.888]]}}, "run_times": ["melt and quench on the learned potential PET-MAD-S 1.6 (with VASP's single points, to correct its pressure), 2 runs (97 to 102 atoms): 10,647 to 11,599 s each on 4 vCPUs (AMD EPYC).", "r²SCAN+rVV10 relaxation in VASP, 6 runs (97 to 102 atoms): 313 to 555 s each on 16 vCPUs (AMD EPYC, Intel Xeon).", "r²SCAN response to a field in VASP, 4 runs (97 to 102 atoms): 929 to 1,906 s each on 16 vCPUs (AMD EPYC, Intel Xeon).", "r²SCAN+rVV10 force constants in VASP, 4 runs (97 to 102 atoms): 666 to 881 s each on 16 vCPUs (AMD EPYC).", "r²SCAN+rVV10 elastic constants in VASP, 5 runs (97 to 102 atoms): 774 to 1,457 s each on 16 vCPUs (AMD EPYC, Intel Xeon).", "HSE06 levels in VASP, 4 runs (97 to 102 atoms): 176 to 329 s each on 16 vCPUs (AMD EPYC, Intel Xeon).", "r²SCAN optical spectrum in VASP, 4 runs (97 to 102 atoms): 344 to 603 s each on 16 vCPUs (AMD EPYC, Intel Xeon).", "melt and quench on the learned potential PET-MAD-S 1.6, 4 runs (97 to 102 atoms): 3,846 to 8,044 s each on 4 vCPUs (AMD EPYC, Intel Xeon).", "r²SCAN+rVV10 elastic constants in VASP, with no result: 937 s on 16 vCPUs (AMD EPYC)."]}